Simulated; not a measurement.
{"formula": "CrPO2", "space_group": "P2/c", "property": "relaxed structure and formation energy", "method": {"name": "r²SCAN+U (U = 1 eV on Cr)", "program": "dft", "known_error": "On oxides and halides with a U in our tests, it missed measured formation enthalpies by 0.03 eV per atom and volumes by 1% on average. Its competing phases and elements may have used any of our builds. Put on one zero, their energies agreed within 0.13 meV per atom in nine of ten, but about one magnetic run in fifty ended in another state."}, "notes": ["A learned potential took the relaxation's first steps, and DFT finished it. No distortion of lower symmetry was looked for, except any that an order of spins or orbitals brings, so the crystal may be unstable against one.", "The hull is built from a list of measured and predicted phases of these elements, in the same method. Most of those were relaxed by a learned potential and then loosely by DFT, which in a few left the potential's cell as it was.", "The energies of the metals with a U, and of O₂, F₂ and Cl₂, each have a shift that is fitted to measured formation enthalpies.", "The states at the Fermi level are averaged over about 0.1 eV.", "The formation energy is relative to Cr's fitted energy, black P (measured enthalpies usually start from red P or else from white P, which lies higher) and O₂'s fitted energy.", "r²SCAN+U can choose the wrong magnetic order, or give one to a crystal that really has none."], "caution": "Some of these results are doubtful; see the notes after them.", "structure": {"cell": {"a": 6.327, "b": 2.873, "c": 5.105, "beta": 106.2}, "sites": [["Cr", "2e", 0, 0.2318, 0.25], ["P", "2f", 0.5, 0.6462, 0.25], ["O", "4g", 0.1726, 0.277, 0.6397]], "relaxed_in": "r²SCAN+U (U = 1 eV on Cr)", "before_relaxation": {"source": "a calculated one from the Alexandria database", "space_group": "R-3m", "cell": {"a": 2.95, "c": 18.129}, "sites": [["Cr", "3a", 0, 0, 0], ["P", "3b", 0, 0, 0.5], ["O", "6c", 0, 0, 0.3912]]}}, "values": {"formation_energy_eV_per_atom": -1.484, "energy_above_hull_meV_per_atom": 444, "band_gap_eV": 0.0, "states_at_fermi_level_per_eV_per_atom": 0.12, "unenhanced_sommerfeld_coefficient_mJ_per_K2_per_mol_of_atoms": 0.28, "density_g_per_cm3": 4.28, "volume_Å3_per_atom": 11.14, "magnetic_order": "antiferromagnetic", "kind_of_order_is_decided_in_this_method": true, "net_moment_μB_per_formula_unit": 0.0, "dimensions_of_bonding": 3, "is_polar": false, "nearest_neighbours_Å": {"Cr–O": 1.96, "P–O": 2.0}, "neighbours": {"Cr": "6 O (2 at 1.96, 2 at 1.99 and 2 at 2.00 Å) [CrO₆ octahedron, angles 82 to 98°]", "P": "2 O at 2.00 Å (167° apart)", "O": "3 Cr (1 at 1.96, 1 at 1.99 and 1 at 2.00 Å) and 1 P at 2.00 Å"}, "shortest_distances_of_other_pairs_Å": {"Cr–Cr": 2.87}, "lowest_mixture_of_other_formulas": [{"formula": "Cr2O3", "space_group": "R-3c", "share_of_atoms": 0.5, "formation_energy_eV_per_atom": -2.375, "structure_is_from": "the Materials Project"}, {"formula": "CrPO4", "space_group": "Imma", "share_of_atoms": 0.3, "formation_energy_eV_per_atom": -2.47, "structure_is_from": "the Materials Project"}, {"formula": "P", "share_of_atoms": 0.2}], "energy_above_that_mixture_meV_per_atom": 444}, "notes_on_the_results": {"notes": ["The crystal's relaxation began in space group R-3m with 4 atoms in the primitive cell, and didn't keep that symmetry.", "Through its 6 O, Cr shares edges with 6 Cr. That count leaves out P.", "Another structure of this formula, one from Alexandria in space group C2/m, lies 107 meV per atom below the crystal. That structure has a formation energy of −1.591 eV per atom and 12.0 Å³ per atom, and is listed with 4 atoms in its primitive cell. On its own mesh of k-points, that structure's gap is 0.6 eV in r²SCAN+U (a full calculation may find another magnetic order, and a gap that differs by about 1 eV).", "Against the structure on which the magnetic orders were first compared, the lowest one's relaxation strains the crystal by up to 2.3% and shifts atoms by up to 0.31 Å.", "Occupations of the d shells' natural orbitals, out of 1 for each spin, with U = 1 eV on Cr: Cr, majority 0.98 × 3, 0.32, 0.31 and minority 0.24 × 2, 0.10 × 2, 0.09.", "The electrons with a U may settle in several states, and this is the lowest that a search found in this cell.", "Its electrons could fill whole bands, but these overlap the next by at least 1.03 eV.", "The crystal comes out as a metal with its U, which suits insulators: a U favours moments, and an order of charges or orbitals that would open a gap can be missed."]}, "run_times": {"relaxation_and_ground_state": ["The learned potential PET-OMat, first guess at the structure, which DFT may not use (4 atoms): 7 s on 4 vCPUs (AMD EPYC).", "r²SCAN+U single point, 14 runs: from 6 s (4 atoms, 256 k-points, spin-polarised) to 26 s (8 atoms, 392 k-points, spin-polarised, light settings) on 4 vCPUs (Intel Xeon), summing to 2.7 min.", "r²SCAN+U single point, 9 runs (spin-polarised): from 8 s (16 atoms, 200 k-points, light settings) to 2.4 min (16 atoms, 1,568 k-points) on 16 vCPUs, summing to 5.0 min.", "r²SCAN+U search for the lowest filling of the orbitals, 3 runs (spin-polarised, light settings): from 4 s (4 atoms, 50 k-points) to 11 s (16 atoms, 20 k-points) on 4 vCPUs (Intel Xeon), summing to 20 s.", "r²SCAN+U relaxation (4 atoms, 1,024 k-points, spin-polarised, 6 steps): 26 s on 4 vCPUs (Intel Xeon).", "r²SCAN+U relaxation, 8 runs (spin-polarised): from 10 s (8 atoms, 450 k-points, 9 steps) to 98 s (16 atoms, 1,568 k-points, 5 steps) on 16 vCPUs (AMD EPYC), summing to 4.7 min.", "r²SCAN+U single point with band energies (16 atoms, 1,568 k-points, bands at 344 k-points, spin-polarised): 56 s on 16 vCPUs (AMD EPYC).", "Together these used 3.1 vCPU-hours."]}}